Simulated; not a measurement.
{"formula": "BaSrAg", "space_group": "C2/m", "property": "orbital make-up of the electronic states", "method": {"name": "r²SCAN, with Löwdin's projections of the states", "program": "our DFT code", "known_error": "In our tests on 61 crystals, our DFT code and VASP agreed within 0.05 eV on a centre and 1 point on a share nine times in ten, but another choice of orbitals often changes a share by 10 to 60% of itself, and typically moves a centre by 0.1 eV, or by 0.3 for an early metal's d and 0.7 for a metal's p."}, "notes": ["Our DFT code projects the states on free atoms' orbitals, made orthogonal by Löwdin's method, and our own script averages over energy, so counts and shares are approximate.", "A shell's centre is the mean energy of the middle 80% of its filled states, over all its element's atoms, and its marks are the means around their 10% and 90% points. Its count includes its share of the bonds, so a formally empty shell has one too.", "Energies are from the Fermi level, and states are counted down to −12 eV, or −17 for Ba 5p. A shell may have gaps between its marks, so its centre is a mean and needn't be a level. Weight in a distant band can pull a mark far out, and the centre too.", "Densities of states are of both spins, and are converged to about 5%, except beside narrow peaks and in dips. Those at the Fermi level are averaged over about 0.1 eV, so beside a steep edge they take in its tail.", "The rest of the states lies in shells that aren't named, such as most elements' outer s, or in no orbital, as between the atoms. Most metals' empty p shells aren't projected on, so their neighbours' counts and shares take in part of that weight.", "The empty d shells of Ba and Sr are projected on for the shares, and not for the counts.", "The d shells of Ba and Sr are wide enough to take in part of the neighbours' states, so their weight at the Fermi level can be too high.", "These states are calculated without spin–orbit coupling, which would split Ba 5p."], "structure": {"cell": {"a": 15.4, "b": 4.045, "c": 8.095, "beta": 105.32}, "sites": [["Ba", "4i", 0.1282, 0, 0.0658], ["Sr", "4i", 0.13, 0, 0.5631], ["Ag", "4i", 0.4985, 0, 0.2669]], "relaxed_in": "r²SCAN", "starting_structure": "a calculated one from the Alexandria database"}, "values": {"filled_shells": {"Ba 5p": {"electrons_per_atom": 6.0, "centre_eV": -14.45, "lower_mark_eV": -14.7, "upper_mark_eV": -14.2}, "Ag 4d": {"electrons_per_atom": 9.9, "centre_eV": -4.85, "lower_mark_eV": -5.0, "upper_mark_eV": -4.7}}, "states_at_the_fermi_level_per_eV_per_atom": 0.94, "mean_states_per_eV_per_atom_in_ranges_from_the_fermi_level": {"−1.5 to 0 eV": 0.6, "−0.3 to 0 eV": 0.92, "0 to 0.3 eV": 0.99, "0 to 1.5 eV": 1.06}, "shares_at_the_fermi_level_percent": {"Ba 5d": 42, "Sr 4d": 33, "Ag 4d": 1, "the rest": 23}, "states_at_the_fermi_level_per_eV_per_atom_of_its_element": {"Ba 5d": 1.2, "Sr 4d": 0.93, "Ag 4d": 0.039}}, "ground_state": {"method": "r²SCAN", "program": "our DFT code", "energy_above_hull_meV_per_atom": 36, "magnetic_order": "none"}, "notes_on_the_results": {"notes": ["Within 1.5 eV of the Fermi level the density of states, per eV and atom and averaged over about 0.1 eV, is highest (1.60) at +1.10 eV. Within 1.5 eV of the Fermi level it is lowest (0.17) at the lower end of that range.", "The remaining notes are on the crystal's structure and ground state.", "Another structure of this formula, one from Alexandria in space group Pbca, lies 6 meV per atom below the crystal."]}, "run_times": {"this_property": ["Our DFT code, r²SCAN single point with density of states, 2 runs (6 atoms, 405 k-points, 2,601-point k-mesh for the density of states): 56 to 68 s each on 16 vCPUs (Intel Xeon).", "Of these, the runs added for the analysis of the shells (methods run: r²SCAN) used 18 vCPU-minutes.", "Of these, the runs added for the analysis of the Fermi level (methods run: r²SCAN) used 15 vCPU-minutes.", "A calculation may also rest on runs that weren't added for it."]}}